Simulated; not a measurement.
{"material": "amorphous SiO₂/largely crystalline HfO₂ with an oxide layer of 75% Ti and 25% Li", "family": "dipole layers between amorphous silica and largely crystalline hafnia", "design": {"dopant": "Li", "codopant": "Ti", "share": 75}, "added_cations_1e14_per_cm2": {"Li": 1.81, "Ti": 5.44}, "method": "Learned potentials made this structure. NEP89 quenched the two films, and PET-MAD relaxed them, and then, with every mass set to 25 u, melted the middle of the stack at 5000 K, held it at 3200 K for 4.5 ps, cooled it to 1400 K in 9 ps and then to 100 K, and relaxed it. r²SCAN at 500 eV (PAW, Γ point, dipole correction) then relaxed it for up to 12 steps, towards 0.12 eV/Å. Atoms tagged 0 stayed where the potentials put them, and those tagged 2 moved as one body. The undoped stacks' and crystalline oxides' values were calculated beforehand in the DFT code, with the same PAW files. A threshold shift is the vacuum step of a blank, which is the same stack with a layer of HfO₂, less this stack's.", "check_against_measurements": "This method missed its check: for six elements, differences between mean shifts were 0.32 V off, where 0.25 was allowed and predicting no change gives 0.44. That supports a large change's direction, and not its size. The other quantities are unchecked. No measured shift was compared for Li. Measured with Ti alone, in other stacks: about +0.25 V for 1 nm of its oxide (Maeng et al., Applied Physics Letters 96, 082905, 2010).", "limits": "There is no silicon channel, gate metal or fixed charge, and the layer was put at the interface by hand. The potentials have no explicit long-range electrostatics. PET-MAD's energies favour large dipoles more than r²SCAN's do, so it probably exaggerates differences between layers. The slab's free faces can set its gap. The melt's height is fixed by an assumed volume for each oxide, which the added thickness mostly repeats.", "note": "This is one small glass. Its step scatters from glass to glass by 0.6 to 1.2 V, depending on the layer, so only the mean of many is a prediction. A state's shares are as the DFT code divides it among the atoms, and another division would give other shares.", "zero_of_the_shifts": "The blank only adds HfO₂ to HfO₂, which should shift nothing, yet its vacuum step lies 0.26 ± 0.05 V from that of the stack with no layer, for an unknown cause. So the zero of these shifts is unsure by about that much, and those from the blank were mostly more negative than the measured ones.", "threshold_shift_of_all_cells_V": {"mean": -0.454, "standard_error": 0.077, "cells": 128, "mean_from_the_stack_with_no_layer": -0.189}, "r2SCAN": {"vacuum_step_hafnia_less_silica_eV": -3.144, "slab_gap_eV": 0.319, "highest_filled_state_shares": {"O": 0.93, "Si": 0.04, "Hf": 0.0, "Ti": 0.0, "Li": 0.03}, "lowest_empty_state_shares": {"O": 0.18, "Si": 0.0, "Hf": 0.02, "Ti": 0.79, "Li": 0.0}, "threshold_shift_V": 2.397, "largest_force_left_eV_per_angstrom": 0.111, "dopants": {"Li": {"effective_coordination_number": 1.58, "oxygen_bond_angstrom": 1.846, "share_of_its_oxygens_on_Si": 1.0, "share_of_its_oxygens_on_Hf": 0.0}, "Ti": {"effective_coordination_number": 4.29, "oxygen_bond_angstrom": 1.87, "share_of_its_oxygens_on_Si": 0.38, "share_of_its_oxygens_on_Hf": 0.67}}, "Si_O_Si_bridges": 39, "oxygens_on_one_Si": 18, "O_O_bonds": 0}, "structure_from_the_learned_potentials": {"cell_angstrom": [10.5, 10.5, 28.0], "elements": "O Si Si O Si Si O O O O O O O O Si Si O Si O O Si O Si O O O O O O O O O Si Si Si Si O Si O O O O O O O O O Si Si Si O O Si O Si Si Si O O Si O Si O O O O O O O O Si O O O O Hf O Hf Hf O O Hf O O Hf O O O O O O O O O Hf O O O O Hf Hf O Hf Hf Hf O O Hf O Hf O O Hf Hf Hf O Hf O Hf Hf O Hf O O O O O O O O O O O O Hf O O Hf O O Hf Hf O O Ti O Ti O O O O O O Ti O Li Ti O O O O O Ti Ti Li", "tags": "001111010100100111101010100001111000001110011111100001000101111000001001212112212111211222221112121212211222212222211212111111122121111222211212111111111111111111111", "positions_angstrom": [[3.792, 8.636, 7.448], [7.759, 6.128, 5.715], [10.059, 9.903, 11.334], [10.002, 8.509, 12.136], [0.464, 8.376, 8.799], [1.942, 1.078, 12.744], [2.529, 9.743, 5.519], [4.045, 5.33, 9.638], [0.84, 8.974, 7.322], [9.683, 7.387, 8.69], [9.82, 1.981, 7.85], [0.315, 0.647, 5.83], [1.669, 7.481, 9.454], [5.934, 2.507, 5.424], [5.158, 8.145, 8.189], [7.86, 1.608, 11.359], [9.237, 5.752, 12.307], [3.184, 1.116, 8.871], [4.274, 3.757, 11.869], [5.305, 6.587, 7.807], [3.716, 0.143, 14.928], [7.894, 6.068, 7.326], [5.335, 4.924, 12.328], [7.062, 10.428, 5.379], [6.502, 10.176, 9.446], [6.581, 5.103, 5.267], [7.075, 1.338, 7.577], [5.059, 8.904, 5.141], [7.426, 7.683, 5.306], [5.108, 8.097, 9.804], [5.412, 9.653, 11.833], [9.082, 2.597, 11.196], [8.075, 5.846, 11.134], [0.003, 4.905, 5.854], [1.467, 10.311, 6.604], [2.9, 5.617, 5.648], [6.392, 8.9, 7.446], [5.436, 4.038, 5.732], [1.907, 4.735, 10.975], [3.144, 8.445, 11.706], [6.738, 1.968, 10.155], [0.161, 3.307, 5.7], [8.515, 2.015, 5.528], [6.716, 4.998, 11.481], [3.311, 0.576, 12.072], [8.498, 0.008, 11.257], [2.888, 2.405, 9.867], [6.797, 1.083, 14.31], [6.15, 1.149, 8.844], [7.073, 1.446, 5.958], [10.377, 5.223, 7.453], [4.625, 1.343, 8.156], [3.629, 8.592, 5.812], [8.713, 5.2, 9.729], [6.535, 8.962, 5.808], [9.963, 1.967, 6.23], [4.356, 5.309, 8.072], [1.843, 2.649, 12.307], [9.2, 5.596, 5.133], [2.815, 3.398, 11.173], [3.432, 10.255, 9.754], [3.868, 9.815, 11.257], [0.117, 9.61, 9.836], [1.372, 5.433, 5.18], [4.016, 4.548, 5.061], [2.956, 5.472, 7.273], [5.168, 4.098, 7.347], [2.117, 0.875, 7.677], [7.818, 10.325, 14.684], [3.246, 7.139, 5.24], [9.157, 5.873, 8.306], [10.391, 1.001, 15.555], [4.116, 7.407, 22.939], [9.289, 3.85, 17.179], [0.619, 10.221, 22.894], [5.731, 10.173, 18.776], [4.056, 8.957, 19.313], [0.618, 3.601, 21.404], [4.119, 8.853, 21.417], [0.736, 6.187, 15.131], [5.87, 5.016, 20.923], [2.424, 4.84, 18.849], [5.415, 8.859, 17.308], [3.609, 9.021, 14.501], [4.117, 3.6, 21.406], [10.267, 6.592, 18.039], [5.229, 6.315, 16.841], [5.87, 10.266, 20.933], [0.617, 4.967, 22.879], [7.616, 10.22, 22.894], [7.62, 4.968, 22.879], [2.368, 5.015, 20.923], [7.497, 3.727, 19.188], [0.659, 9.106, 19.355], [2.356, 10.179, 18.74], [7.615, 2.163, 22.935], [0.583, 0.359, 12.212], [7.615, 7.408, 22.938], [3.534, 0.628, 16.487], [5.867, 6.263, 22.509], [2.822, 6.531, 10.681], [4.116, 2.161, 22.937], [0.618, 8.855, 21.42], [0.29, 2.413, 16.969], [7.543, 2.689, 17.258], [2.368, 2.486, 21.122], [9.368, 7.74, 21.128], [7.618, 8.854, 21.418], [9.366, 10.267, 20.938], [5.872, 5.276, 18.738], [5.867, 7.74, 21.126], [2.367, 10.267, 20.935], [9.367, 6.262, 22.509], [9.366, 1.019, 22.518], [2.367, 6.262, 22.509], [0.882, 0.961, 18.309], [9.198, 5.147, 18.809], [0.618, 2.163, 22.934], [9.512, 10.213, 18.805], [5.867, 1.016, 22.516], [0.886, 3.536, 15.328], [0.691, 7.561, 16.673], [2.213, 3.281, 17.475], [2.403, 8.587, 17.295], [7.532, 6.272, 18.736], [6.064, 1.379, 17.776], [9.71, 9.167, 17.068], [9.367, 2.488, 21.124], [4.122, 10.219, 22.891], [4.485, 6.362, 12.249], [4.119, 4.966, 22.88], [3.889, 1.016, 18.975], [5.806, 3.913, 17.084], [8.933, 1.339, 17.776], [10.463, 7.026, 13.319], [9.368, 5.015, 20.922], [5.866, 2.487, 21.123], [7.616, 3.602, 21.405], [2.368, 7.741, 21.127], [4.149, 3.748, 19.166], [4.183, 2.348, 17.48], [2.368, 1.018, 22.517], [7.626, 9.52, 19.221], [0.618, 7.407, 22.938], [2.064, 4.757, 15.67], [4.087, 6.351, 19.047], [6.579, 8.917, 10.674], [10.404, 8.514, 14.789], [1.836, 6.766, 12.757], [3.751, 3.713, 15.616], [7.213, 2.264, 15.343], [2.361, 0.849, 14.291], [2.217, 5.961, 17.184], [3.43, 7.444, 13.496], [7.624, 7.398, 10.943], [10.468, 3.666, 11.778], [4.103, 7.693, 17.693], [3.526, 6.108, 14.778], [0.566, 4.088, 19.297], [5.21, 0.678, 14.492], [5.804, 4.832, 13.896], [7.063, 1.581, 12.785], [5.024, 5.0, 15.521], [9.476, 10.016, 15.408], [9.208, 2.777, 9.273]]}, "structure_after_r2SCAN": {"cell_angstrom": [10.5, 10.5, 28.0], "elements": "O Si Si O Si Si O O O O O O O O Si Si O Si O O Si O Si O O O O O O O O O Si Si Si Si O Si O O O O O O O O O Si Si Si O O Si O Si Si Si O O Si O Si O O O O O O O O Si O O O O Hf O Hf Hf O O Hf O O Hf O O O O O O O O O Hf O O O O Hf Hf O Hf Hf Hf O O Hf O Hf O O Hf Hf Hf O Hf O Hf Hf O Hf O O O O O O O O O O O O Hf O O Hf O O Hf Hf O O Ti O Ti O O O O O O Ti O Li Ti O O O O O Ti Ti Li", "tags": "001111010100100111101010100001111000001110011111100001000101111000001001212112212111211222221112121212211222212222211212111111122121111222211212111111111111111111111", "positions_angstrom": [[3.792, 8.636, 7.448], [7.759, 6.128, 5.715], [9.829, 9.887, 11.216], [9.77, 8.491, 12.01], [0.394, 8.388, 8.766], [1.647, 1.032, 12.622], [2.529, 9.743, 5.519], [4.017, 5.303, 9.632], [0.84, 8.974, 7.322], [9.627, 7.383, 8.711], [9.82, 1.981, 7.85], [0.315, 0.647, 5.83], [1.587, 7.498, 9.423], [5.934, 2.507, 5.424], [5.158, 8.145, 8.189], [7.64, 1.582, 11.36], [9.006, 5.613, 12.233], [3.177, 1.09, 8.853], [4.086, 3.645, 11.835], [5.305, 6.587, 7.807], [3.216, -0.025, 14.778], [7.894, 6.068, 7.326], [5.097, 4.821, 12.339], [7.062, 10.428, 5.379], [6.393, 10.163, 9.455], [6.581, 5.103, 5.267], [7.075, 1.338, 7.577], [5.059, 8.904, 5.141], [7.426, 7.683, 5.306], [5.035, 8.075, 9.803], [5.244, 9.622, 11.843], [8.866, 2.564, 11.262], [7.844, 5.758, 11.069], [0.003, 4.905, 5.854], [1.467, 10.311, 6.604], [2.9, 5.617, 5.648], [6.392, 8.9, 7.446], [5.436, 4.038, 5.732], [1.774, 4.694, 10.872], [3.017, 8.341, 11.652], [6.608, 1.984, 10.122], [0.161, 3.307, 5.7], [8.515, 2.015, 5.528], [6.501, 4.924, 11.528], [3.027, 0.45, 12.055], [8.271, -0.02, 11.226], [2.798, 2.348, 9.837], [6.271, 0.892, 14.154], [6.118, 1.131, 8.812], [7.073, 1.446, 5.958], [10.377, 5.223, 7.453], [4.625, 1.343, 8.156], [3.629, 8.592, 5.812], [8.575, 5.181, 9.691], [6.535, 8.962, 5.808], [9.963, 1.967, 6.23], [4.356, 5.309, 8.072], [1.63, 2.613, 12.223], [9.2, 5.596, 5.133], [2.641, 3.343, 11.108], [3.394, 10.227, 9.735], [3.712, 9.746, 11.245], [-0.054, 9.626, 9.751], [1.372, 5.433, 5.18], [4.016, 4.548, 5.061], [2.956, 5.472, 7.273], [5.168, 4.098, 7.347], [2.117, 0.875, 7.677], [7.205, 10.068, 14.501], [3.246, 7.139, 5.24], [9.157, 5.873, 8.306], [9.723, 0.737, 15.531], [3.222, 7.059, 22.846], [8.445, 3.551, 17.116], [-0.276, 9.873, 22.801], [4.851, 9.842, 18.675], [3.183, 8.603, 19.23], [-0.276, 3.253, 21.311], [3.224, 8.505, 21.324], [0.198, 5.991, 14.936], [4.976, 4.668, 20.829], [1.578, 4.489, 18.748], [4.543, 8.525, 17.217], [3.108, 8.86, 14.418], [3.223, 3.252, 21.313], [9.452, 6.22, 17.858], [4.455, 5.973, 16.852], [4.976, 9.918, 20.839], [-0.277, 4.619, 22.786], [6.721, 9.873, 22.8], [6.726, 4.62, 22.786], [1.474, 4.667, 20.83], [6.651, 3.409, 19.13], [-0.231, 8.746, 19.268], [1.477, 9.833, 18.7], [6.721, 1.815, 22.842], [0.292, 0.382, 12.064], [6.721, 7.06, 22.844], [3.008, 0.374, 16.337], [4.972, 5.915, 22.416], [2.72, 6.468, 10.58], [3.221, 1.813, 22.844], [-0.276, 8.507, 21.326], [-0.507, 2.156, 16.948], [6.736, 2.367, 17.214], [1.474, 2.138, 21.029], [8.474, 7.392, 21.034], [6.723, 8.506, 21.325], [8.472, 9.919, 20.844], [5.021, 4.936, 18.671], [4.972, 7.392, 21.033], [1.473, 9.919, 20.842], [8.473, 5.914, 22.416], [8.472, 0.672, 22.425], [1.473, 5.915, 22.416], [0.06, 0.626, 18.235], [8.35, 4.844, 18.712], [-0.277, 1.815, 22.841], [8.627, 9.85, 18.69], [4.973, 0.668, 22.423], [0.096, 3.331, 15.322], [-0.086, 7.258, 16.547], [1.446, 2.912, 17.427], [1.568, 8.292, 17.201], [6.681, 5.941, 18.678], [5.286, 1.061, 17.77], [8.906, 8.845, 16.946], [8.472, 2.14, 21.03], [3.227, 9.871, 22.798], [4.228, 6.241, 12.267], [3.224, 4.619, 22.786], [3.029, 0.659, 18.859], [4.992, 3.567, 17.023], [8.137, 1.024, 17.732], [10.132, 6.967, 13.146], [8.474, 4.667, 20.828], [4.971, 2.14, 21.03], [6.722, 3.254, 21.312], [1.474, 7.393, 21.034], [3.31, 3.427, 19.115], [3.403, 2.043, 17.395], [1.473, 0.67, 22.424], [6.748, 9.17, 19.124], [-0.277, 7.059, 22.845], [1.348, 4.504, 15.532], [3.212, 6.016, 18.989], [6.451, 8.909, 10.699], [9.797, 8.29, 14.712], [1.521, 6.716, 12.62], [2.994, 3.472, 15.507], [6.601, 1.987, 15.298], [1.885, 0.743, 14.187], [1.439, 5.641, 17.085], [3.065, 7.302, 13.416], [7.422, 7.323, 10.959], [10.215, 3.639, 11.808], [3.254, 7.342, 17.62], [2.985, 5.903, 14.694], [-0.294, 3.718, 19.183], [4.683, 0.52, 14.305], [5.38, 4.649, 13.952], [6.723, 1.495, 12.715], [4.317, 4.748, 15.43], [8.812, 9.758, 15.307], [9.1, 2.687, 9.256]]}, "run_times": ["melt and quench of 2 cells with the learned potential PET-MAD, 64 runs (165 atoms): 2,270 to 5,485 s each on 4 vCPUs (AMD EPYC, Intel Xeon).", "r²SCAN relaxation, 128 runs (165 atoms): 124 to 843 s each on 16 vCPUs (AMD EPYC, Intel Xeon).", "HSE06 single point, 4 runs (165 atoms): 485 to 1,230 s each on 16 vCPUs (AMD EPYC, Intel Xeon)."]}